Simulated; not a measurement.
{"formula": "CoRu2Al3", "space_group": "P4/mmm", "property": "Mössbauer parameters", "of": {"nucleus": "99Ru"}, "method": {"name": "r²SCAN", "program": "dft", "known_error": "In our tests its isomer shifts missed 11 measured ones by 0.06 mm/s on average, of a range of 1.9."}, "notes": ["The parameters are for atoms at rest. Velocities are for the γ ray of 89.4 keV. The coupling is eQVzz, for the excited level's tabulated quadrupole moment Q of +231 mb (Stone, IAEA, INDC(NDS)-0833, 2021).", "The hyperfine field rests on the calculated magnetic order, leaves out its orbital and dipolar parts, which can be as large, and isn't given as a value. In our tests on two oxides, with parallel spins, it was 0.9 and 2.9 times the measured one.", "The isomer shift is against Ru metal, from the density at the nucleus by a straight line that is fitted to the measured shifts of 11 sites. Four of those are complex ions, which we calculated in salts of our own choice. We haven't compared this nucleus's calculated couplings with measured ones.", "The gradients are those of the magnetic state, whose order, uneven filling of the orbitals or slight distortion can give a site a gradient or an asymmetry that the structure's symmetry forbids.", "The remaining notes are on the crystal's structure and ground state.", "r²SCAN puts the magnetic metals Cr, Fe and Co too low in energy beside many of their compounds, so one that has been made can seem unstable, most of all where that element is among its competing phases.", "r²SCAN can give a metal moments that are too large, or that the real one lacks, and can choose the wrong order."], "caution": "Some of these results are doubtful; see the notes after them.", "structure": {"cell": {"a": 2.945, "c": 8.796}, "sites": [["Co", "1a", 0, 0, 0], ["Ru", "2g", 0, 0, 0.327], ["Al", "1d", 0.5, 0.5, 0.5], ["Al", "2h", 0.5, 0.5, 0.1594]], "relaxed_in": "r²SCAN", "starting_structure": "a calculated one from the Alexandria database"}, "values": {"sites": {"Ru": {"isomer_shift_mm_per_s": -0.37, "quadrupole_coupling_mm_per_s": -0.06, "Vzz_1e21_V_per_m2": -0.72, "asymmetry": 0.7, "Vzz_axis": "at right angles to c", "contact_hyperfine_field_T": null}}}, "ground_state": {"method": "r²SCAN", "program": "dft", "energy_above_hull_meV_per_atom": 22, "magnetic_order": "antiferromagnetic"}, "notes_on_the_results": {"notes": ["At Ru, a coarser mesh of k-points changes the quadrupole coupling by 0.01 mm/s.", "At Ru the calculation gives a contact hyperfine field of size 3.0 T.", "By Löwdin's projections, Ru's d orbitals hold 7.64 electrons, and dxy + dx²−y² − (dxz + dyz)/2 − dz² is +0.03, with z along the axis of Vzz. These counts move charge from anions to cations, so they compare only between sites with like neighbours, and to about 0.03 electron. A positive imbalance makes Vzz more positive, but uneven p orbitals, which aren't counted, often outweigh it.", "The remaining notes are on the crystal's structure and ground state.", "Another structure of this formula, one built by analogy with a form of NiRu₂Al₃, in space group Cmmm, lies 8 meV per atom below the crystal.", "In its magnetic order, a distortion strains the crystal by up to 0.4%, which is averaged out in the structure that is given."]}, "run_times": {"this_property": ["r²SCAN single point with electric field gradients, 2 runs (12 atoms, spin-polarised): 37 s (576 k-points) and 92 s (1,188 k-points) on 16 vCPUs.", "r²SCAN single point (12 atoms, 576 k-points, spin-polarised): 42 s on 16 vCPUs (AMD EPYC).", "Together these used 46 vCPU-minutes."]}}